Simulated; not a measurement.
{"formula": "Ca3Cr2O8", "space_group": "C2", "property": "infrared spectrum", "method": {"name": "r²SCAN+U (U = 1 eV on Cr), from the harmonic vibrations at Γ and the Born charges, with those charges from Berry phases, and with the electronic permittivity in HSE06", "program": "dft", "known_error": "In our tests of r²SCAN on 200 measured infrared and Raman lines of 41 crystals, half of the frequencies were within 1.6% and nine in ten within 7%, soft ones worst, but no intensity was compared with a measurement; none of those tests was on a magnet."}, "notes": ["In our tests HSE06's electronic permittivity was 5% below the measured one in MnO, and 7 to 25% below PBEsol+U's in four oxides.", "By symmetry, the optical modes are 18A + 18B, seen in both Raman and infrared spectra.", "Only a few kinds of bond are examined in naming a mode's motion, so it may also stretch others.", "The lines are at their harmonic, transverse frequencies. Stability away from Γ wasn't calculated. Intensities are areas, averaged over directions and for a mole of the formula as it's written. A relative one has the largest as 100. Brackets give the direction of the field that is absorbed. Only the main shares of the kinetic energy are given.", "The remaining notes are on the crystal's structure and ground state.", "r²SCAN+U can choose the wrong magnetic order, or give one to a crystal that really has none.", "With a U, an order of the d orbitals can distort a crystal far more than it really does."], "values": {"infrared_active_lines": 36, "strongest_line_cm-1": 879, "its_intensity_km_per_mol": 1765, "total_intensity_km_per_mol": 10313, "highest_polar_longitudinal_frequency_cm-1": 983, "lines": [{"frequency_cm-1": 71, "symmetry": "B (⊥ b)", "relative_intensity": 2, "raman_active": true, "kinetic_energy": "O 92%", "motion": "turns CrO₄ groups"}, {"frequency_cm-1": 93, "symmetry": "B (⊥ b)", "relative_intensity": 12, "raman_active": true, "kinetic_energy": "O 63%, Ca 28%"}, {"frequency_cm-1": 103, "symmetry": "A (∥ b)", "relative_intensity": 2, "raman_active": true, "kinetic_energy": "O 96%", "motion": "turns CrO₄ groups"}, {"frequency_cm-1": 108, "symmetry": "A (∥ b)", "relative_intensity": 35, "raman_active": true, "kinetic_energy": "Ca 66%, O 29%"}, {"frequency_cm-1": 119, "symmetry": "B (⊥ b)", "relative_intensity": 11, "raman_active": true, "kinetic_energy": "Ca 56%, O 33%"}, {"frequency_cm-1": 124, "symmetry": "B (⊥ b)", "relative_intensity": 14, "raman_active": true, "kinetic_energy": "O 66%, Ca 20%"}, {"frequency_cm-1": 135, "symmetry": "A (∥ b)", "relative_intensity": 2, "raman_active": true, "kinetic_energy": "O 42%, Cr 34%, Ca 23%", "motion": "shifts CrO₄ groups"}, {"frequency_cm-1": 158, "symmetry": "A (∥ b)", "relative_intensity": 9, "raman_active": true, "kinetic_energy": "Ca 53%, O 39%"}, {"frequency_cm-1": 163, "symmetry": "B (⊥ b)", "relative_intensity": 20, "raman_active": true, "kinetic_energy": "Ca 47%, O 40%"}, {"frequency_cm-1": 171, "symmetry": "A (∥ b)", "relative_intensity": 0, "raman_active": true, "kinetic_energy": "Ca 72%, O 20%"}, {"frequency_cm-1": 179, "symmetry": "B (⊥ b)", "relative_intensity": 0, "raman_active": true, "kinetic_energy": "Ca 84%"}, {"frequency_cm-1": 183, "symmetry": "A (∥ b)", "relative_intensity": 7, "raman_active": true, "kinetic_energy": "O 37%, Ca 32%, Cr 31%"}, {"frequency_cm-1": 197, "symmetry": "A (∥ b)", "relative_intensity": 4, "raman_active": true, "kinetic_energy": "O 75%, Ca 23%", "motion": "turns CrO₄ groups"}, {"frequency_cm-1": 212, "symmetry": "A (∥ b)", "relative_intensity": 7, "raman_active": true, "kinetic_energy": "O 64%, Ca 29%", "motion": "turns CrO₄ groups"}, {"frequency_cm-1": 214, "symmetry": "B (⊥ b)", "relative_intensity": 8, "raman_active": true, "kinetic_energy": "Ca 75%"}, {"frequency_cm-1": 244, "symmetry": "B (⊥ b)", "relative_intensity": 11, "raman_active": true, "kinetic_energy": "O 66%, Ca 31%"}, {"frequency_cm-1": 272, "symmetry": "A (∥ b)", "relative_intensity": 0, "raman_active": true, "kinetic_energy": "Ca 55%, O 24%, Cr 21%"}, {"frequency_cm-1": 276, "symmetry": "B (⊥ b)", "relative_intensity": 34, "raman_active": true, "kinetic_energy": "Ca 62%, O 29%"}, {"frequency_cm-1": 301, "symmetry": "B (⊥ b)", "relative_intensity": 7, "raman_active": true, "kinetic_energy": "O 87%", "motion": "bends CrO₄ groups"}, {"frequency_cm-1": 306, "symmetry": "B (⊥ b)", "relative_intensity": 10, "raman_active": true, "kinetic_energy": "O 78%", "motion": "bends CrO₄ groups"}, {"frequency_cm-1": 306, "symmetry": "A (∥ b)", "relative_intensity": 0, "raman_active": true, "kinetic_energy": "O 89%", "motion": "bends CrO₄ groups"}, {"frequency_cm-1": 338, "symmetry": "B (⊥ b)", "relative_intensity": 22, "raman_active": true, "kinetic_energy": "O 74%, Cr 23%", "motion": "bends CrO₄ groups"}, {"frequency_cm-1": 339, "symmetry": "A (∥ b)", "relative_intensity": 3, "raman_active": true, "kinetic_energy": "O 73%, Cr 24%", "motion": "bends CrO₄ groups"}, {"frequency_cm-1": 366, "symmetry": "B (⊥ b)", "relative_intensity": 0, "raman_active": true, "kinetic_energy": "O 79%, Cr 19%", "motion": "bends CrO₄ groups"}, {"frequency_cm-1": 372, "symmetry": "A (∥ b)", "relative_intensity": 0, "raman_active": true, "kinetic_energy": "O 94%", "motion": "bends CrO₄ groups"}, {"frequency_cm-1": 401, "symmetry": "A (∥ b)", "relative_intensity": 0, "raman_active": true, "kinetic_energy": "O 82%, Cr 17%", "motion": "bends CrO₄ groups"}, {"frequency_cm-1": 421, "symmetry": "B (⊥ b)", "relative_intensity": 0, "raman_active": true, "kinetic_energy": "O 83%, Cr 17%", "motion": "bends CrO₄ groups"}, {"frequency_cm-1": 456, "symmetry": "A (∥ b)", "relative_intensity": 0, "raman_active": true, "kinetic_energy": "O 90%", "motion": "bends CrO₄ groups"}, {"frequency_cm-1": 731, "symmetry": "B (⊥ b)", "relative_intensity": 45, "raman_active": true, "kinetic_energy": "O 74%, Cr 26%", "motion": "stretches Cr–O antisymmetrically"}, {"frequency_cm-1": 749, "symmetry": "A (∥ b)", "relative_intensity": 65, "raman_active": true, "kinetic_energy": "O 72%, Cr 28%", "motion": "stretches Cr–O antisymmetrically"}, {"frequency_cm-1": 787, "symmetry": "A (∥ b)", "relative_intensity": 35, "raman_active": true, "kinetic_energy": "O 69%, Cr 31%", "motion": "stretches Cr–O antisymmetrically"}, {"frequency_cm-1": 797, "symmetry": "B (⊥ b)", "relative_intensity": 69, "raman_active": true, "kinetic_energy": "O 73%, Cr 27%", "motion": "stretches Cr–O antisymmetrically"}, {"frequency_cm-1": 816, "symmetry": "B (⊥ b)", "relative_intensity": 26, "raman_active": true, "kinetic_energy": "O 91%", "motion": "stretches Cr–O"}, {"frequency_cm-1": 859, "symmetry": "A (∥ b)", "relative_intensity": 13, "raman_active": true, "kinetic_energy": "O 76%, Cr 24%", "motion": "stretches Cr–O antisymmetrically"}, {"frequency_cm-1": 875, "symmetry": "A (∥ b)", "relative_intensity": 9, "raman_active": true, "kinetic_energy": "O 91%", "motion": "stretches Cr–O"}, {"frequency_cm-1": 879, "symmetry": "B (⊥ b)", "relative_intensity": 100, "raman_active": true, "kinetic_energy": "O 76%, Cr 24%", "motion": "stretches Cr–O antisymmetrically"}]}, "structure": {"cell": {"a": 9.536, "b": 5.368, "c": 7.102, "beta": 116.85}, "sites": [["Ca", "2a", 0, 0, 0], ["Ca", "4c", 0.1988, 0.0576, 0.5973], ["Cr", "4c", 0.0971, 0.5557, 0.7893], ["O", "4c", 0.0063, 0.2774, 0.7061], ["O", "4c", 0.0418, 0.7818, 0.321], ["O", "4c", 0.1734, 0.6197, 0.0471], ["O", "4c", 0.2401, 0.5942, 0.7087]], "relaxed_in": "r²SCAN+U (U = 1 eV on Cr)", "starting_structure": "a guess, made by putting other elements into another crystal's structure, and relaxing or resizing it with learned potentials"}, "ground_state": {"method": "r²SCAN+U", "program": "dft", "energy_above_hull_meV_per_atom": 52, "magnetic_order": "ferromagnetic"}, "notes_on_the_results": {"notes": ["The Born charges, as means over directions and each element's atoms, are 2.77 for Ca, 3.67 for Cr and −1.96 for O. A line's dipole needn't follow from the mean Born charges, since their principal values run from 2.11 to 3.39 for Ca and from −3.73 to −1.05 for O.", "The remaining notes are on the crystal's structure and ground state.", "The crystal's relaxation began in space group R-3m with 13 atoms in the primitive cell, and didn't keep that symmetry.", "In our tests on oxides of tetravalent or pentavalent Cr, so narrow a gap in r²SCAN with a U was typically a quarter of HSE06's. So it may be several times too narrow, though the only one that we could set against measurement was too wide."]}, "run_times": {"this_property": ["r²SCAN+U finite-difference Γ-point phonons with their ground state, 2 runs (13 atoms, spin-polarised): 28 min (245 k-points) and 76 min (968 k-points) on 16 vCPUs (Intel Xeon).", "r²SCAN+U single point with Berry-phase polarisation, 40 runs (13 atoms, 7×7×7 k-mesh, spin-polarised): 38 s to 2.7 min each on 16 vCPUs, summing to 51 min.", "HSE06 single point (13 atoms, 48 k-points, spin-polarised): 2.7 min on 16 vCPUs (Intel Xeon).", "HSE06 DFPT permittivity and Born charges with their ground state (13 atoms, 48 k-points, further k-points of its own for the field's response, spin-polarised): 6.3 min on 32 vCPUs (Intel Xeon).", "Together these used 45 vCPU-hours."]}}